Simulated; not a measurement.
{"formula": "Ta7Co6", "space_group": "R-3m", "property": "phonon spectrum", "method": {"name": "harmonic phonons by finite displacements in r²SCAN", "program": "The DFT code for the forces and phonopy 4.13 for the interpolation, with our own scripts for the force constants and sums", "known_error": "In our tests on crystals that r²SCAN makes magnetic metals, the highest optical frequency at Γ, without any longitudinal shift, was typically 4% from the measured one and at worst 19% (12 crystals), but it gave a stable ferromagnet (hcp Co) a large imaginary mode in two programs."}, "notes": ["The force constants are from frozen waves at 6 distinct wavevectors, on a superlattice that is at least 9 Å across. One 10.5 Å across wasn't run, since it might have passed our limits on one calculation's memory, time or number of runs.", "Its magnetic state has less symmetry than its space group, as has any distortion that comes with it, which can split modes, and where it makes two kinds of one named point, the softer is listed.", "The electrons are smeared by 0.15 eV, which weakens any anomaly that comes from the Fermi surface.", "On a superlattice under 10 Å across the displacements may be off by 5% or more, since it has few of the long waves on which they rest.", "The sums over the modes are given whether or not the crystal survives to each temperature, and leave out anharmonicity, thermal expansion, the electrons' part and the spins' part.", "The forces are those of its calculated ferrimagnetic order at 0 K.", "The k-points can move a metal's low modes far: in our tests a denser mesh raised one by half in one metal, and made a large imaginary one real in another.", "The spectrum is that of this magnetic state, and weak moments that the real metal lacks could hide an instability.", "An instability that the Fermi surface causes between the calculated wavevectors could be missed, as could a weak one to a uniform strain.", "The Debye temperature is that of a Debye spectrum with the same mean frequency, and can lie far from the usual one, which rests on the sound waves.", "The dispersion's lines are in the reciprocal axes of the conventional cell, and run from Γ up to the wave that doubles the primitive cell. A point with * is interpolated, which is least sure for the lowest branches, and can make a real mode imaginary. On a superlattice under 10 Å across, a low mode with * can be off by half or more, as one was in our test of HfVGe. The moments make some equivalent directions unlike. Each line is only one of those, and its indices don't say which.", "Wavevectors q are in the reciprocal axes of the conventional cell.", "The values leave out spin–orbit coupling.", "The remaining notes are on the crystal's structure and ground state.", "r²SCAN puts the magnetic metals Cr, Fe and Co too low in energy beside many of their compounds, so one that has been made can seem unstable, most of all where that element is among its competing phases."], "caution": "The crystal's structure or ground state is in some doubt; see the notes after the results.", "structure": {"cell": {"a": 4.94, "c": 26.118}, "sites": [["Ta", "3a", 0, 0, 0], ["Ta", "6c", 0, 0, 0.1658], ["Ta", "6c", 0, 0, 0.346], ["Ta", "6c", 0, 0, 0.4501], ["Co", "18h", 0.1627, 0.8373, 0.7449]], "relaxed_in": "r²SCAN", "starting_structure": "a calculated one from the Materials Project"}, "values": {"has_imaginary_modes": false, "highest_frequency_cm-1": 324, "optical_frequencies_at_gamma_cm-1": [67, 70, 87, 89, 92, 102, 103, 104, 108, 135, 140, 145, 148, 148, 148, 154, 158, 159, 162, 163, 165, 166, 168, 195, 201, 202, 209, 212, 212, 218, 258, 261, 264, 269, 320, 324], "frequencies_at_zone_boundary_cm-1": {"q = (0, 0, 3/2)": [43, 44, 46, 47, 81, 90, 92, 92, 93, 99, 106, 108, 112, 142, 144, 147, 148, 149, 156, 158, 158, 160, 162, 163, 170, 171, 198, 203, 206, 209, 211, 215, 217, 259, 261, 266, 268, 320, 321], "q = (1/2, 0, 1/2)": [70, 79, 80, 89, 92, 94, 98, 102, 106, 107, 108, 122, 130, 130, 142, 145, 148, 153, 153, 156, 164, 172, 190, 192, 195, 200, 201, 204, 205, 206, 210, 221, 222, 241, 246, 269, 276, 304, 306], "q = (0, 1/2, 1)": [72, 82, 82, 90, 90, 93, 98, 100, 103, 103, 112, 118, 119, 131, 142, 144, 150, 152, 154, 155, 161, 176, 188, 190, 198, 199, 202, 202, 206, 209, 209, 218, 224, 242, 246, 271, 274, 304, 305]}, "dispersion_cm-1": {"(ζ, 0, 0)": {"ζ = 0": [0, 0, 0, 67, 70, 87, 89, 92, 102, 103, 104, 108, 135, 140, 145, 148, 148, 149, 154, 158, 159, 162, 163, 165, 166, 168, 195, 201, 201, 209, 212, 212, 218, 258, 261, 264, 269, 320, 324], "ζ = 3/4*": [53, 59, 70, 80, 87, 94, 96, 97, 103, 108, 109, 117, 125, 127, 132, 142, 154, 156, 158, 162, 169, 170, 171, 174, 180, 184, 194, 197, 206, 208, 210, 211, 217, 252, 256, 269, 270, 314, 316], "ζ = 3/2": [72, 82, 82, 90, 90, 93, 98, 100, 103, 103, 112, 118, 119, 131, 142, 144, 150, 152, 154, 155, 161, 176, 188, 190, 198, 199, 202, 202, 206, 209, 209, 218, 224, 242, 246, 271, 274, 304, 305]}, "(ζ, ζ, 0)": {"ζ = 0": [0, 0, 0, 67, 70, 87, 89, 92, 102, 103, 104, 108, 135, 140, 145, 148, 148, 149, 154, 158, 159, 162, 163, 165, 166, 168, 195, 201, 201, 209, 212, 212, 218, 258, 261, 264, 269, 320, 324], "ζ = 1/3*": [80, 82, 86, 90, 93, 98, 101, 105, 106, 107, 110, 115, 123, 136, 138, 144, 152, 157, 160, 166, 184, 185, 187, 188, 190, 191, 196, 197, 204, 208, 210, 222, 225, 238, 239, 279, 284, 295, 295], "ζ = 1/2": [80, 84, 91, 91, 94, 97, 99, 100, 105, 107, 115, 116, 126, 129, 138, 144, 145, 149, 149, 150, 165, 181, 190, 192, 195, 197, 198, 202, 206, 209, 210, 219, 224, 257, 258, 266, 271, 294, 295]}, "(0, 0, ζ)": {"ζ = 0": [0, 0, 0, 67, 70, 87, 89, 92, 102, 103, 104, 108, 135, 140, 145, 148, 148, 149, 154, 158, 159, 162, 163, 165, 166, 168, 195, 201, 201, 209, 212, 212, 218, 258, 261, 264, 269, 320, 324], "ζ = 3/4*": [24, 24, 46, 61, 63, 89, 90, 91, 99, 105, 108, 108, 125, 141, 144, 146, 148, 149, 155, 158, 159, 160, 162, 164, 168, 170, 197, 202, 207, 208, 211, 212, 218, 259, 261, 265, 269, 320, 323], "ζ = 3/2": [43, 44, 46, 47, 81, 90, 92, 92, 93, 99, 106, 108, 112, 142, 144, 147, 148, 149, 156, 158, 158, 160, 162, 163, 170, 171, 198, 203, 206, 209, 211, 215, 217, 259, 261, 266, 268, 320, 321]}}, "density_of_states": {"bin_width_cm-1": 20, "percent_of_modes": [0, 0, 1, 5, 12, 13, 7, 11, 11, 10, 13, 2, 4, 5, 1, 4, 0]}, "mean_frequency_cm-1": 166, "mean_frequency_by_element_cm-1": {"Ta": 126, "Co": 211}, "debye_temperature_of_the_mean_frequency_K": 318, "widest_gap_cm-1": 10, "branch_groups": [{"branches": 33, "range_cm-1": [0, 227], "kinetic_energy_percent": {"Ta": 63, "Co": 37}}, {"branches": 4, "range_cm-1": [237, 284], "kinetic_energy_percent": {"Co": 96}}, {"branches": 2, "range_cm-1": [292, 324], "kinetic_energy_percent": {"Co": 98}}], "zero_point_energy_meV_per_atom": 30.8, "vibrational_free_energy_meV_per_atom": {"50 K": 30, "100 K": 27, "200 K": 8, "298 K": -21, "600 K": -155, "1000 K": -392}, "vibrational_entropy_J_per_K_mol_atoms": {"50 K": 3.0, "100 K": 10.9, "200 K": 24.3, "298 K": 33.4, "600 K": 50.3, "1000 K": 62.9}, "isochoric_heat_capacity_J_per_K_mol_atoms": {"50 K": 6.9, "100 K": 15.9, "200 K": 21.9, "298 K": 23.5, "600 K": 24.6, "1000 K": 24.8}, "isochoric_specific_heat_at_298_K_J_per_g_K": 0.189, "mean_on_site_force_constant_N_per_m": {"Ta": 191, "Co": 166}, "rms_displacement_along_one_axis_at_298_K_Å": {"Ta": 0.062, "Co": 0.065}, "rms_displacement_along_one_axis_at_0_K_Å": {"Ta": 0.029, "Co": 0.039}, "rms_displacement_by_axis_at_298_K_Å": {"Ta": {"c": 0.063, "perpendicular to c": 0.062}, "Co": {"c": 0.07, "perpendicular to c": 0.063}}}, "ground_state": {"method": "r²SCAN", "program": "dft", "energy_above_hull_meV_per_atom": 51, "magnetic_order": "ferrimagnetic", "kind_of_order_is_decided_in_this_method": false}, "notes_on_the_results": {"notes": ["The zone's boundary is listed only where a wave doubles the cell. The softest mode there has 78% of its kinetic energy on Ta and 22% on Co, and moves the atoms mostly perpendicular to c. Ta moves furthest.", "The remaining notes are on the crystal's structure and ground state.", "The magnetic order is undecided, since the lowest states are too close to rank with confidence. DFT often gives a metal weak moments that the real one lacks, so this one's may not be real.", "In its magnetic order, a distortion strains the crystal by up to 0.6%, which is averaged out in the structure that is given."]}, "run_times": {"this_property": ["r²SCAN single point, 108 runs (spin-polarised): from 58 s (13 atoms, 512 k-points) to 11 min (26 atoms, 256 k-points) on 16 vCPUs, summing to 10 h.", "phonopy, phonon spectrum and thermal properties from given force constants (13 atoms): 2 s on 4 vCPUs (AMD EPYC).", "phonopy, phonon density of states from given force constants (13 atoms): 2 s on 4 vCPUs (AMD EPYC).", "phonopy, phonon dispersion from given force constants (13 atoms): 1 s on 4 vCPUs (AMD EPYC).", "Together these used 161 vCPU-hours."]}}